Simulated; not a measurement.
{"material": "amorphous SiO₂/largely crystalline HfO₂ with an oxide layer of 75% Zr and 25% Sr", "family": "dipole layers between amorphous silica and largely crystalline hafnia", "design": {"dopant": "Sr", "codopant": "Zr", "share": 75}, "added_cations_1e14_per_cm2": {"Sr": 1.81, "Zr": 5.44}, "method": "Learned potentials made this structure. NEP89 quenched the two films, and PET-MAD relaxed them, and then, with every mass set to 25 u, melted the middle of the stack at 5000 K, held it at 3200 K for 4.5 ps, cooled it to 1400 K in 9 ps and then to 100 K, and relaxed it. r²SCAN at 500 eV (PAW, Γ point, dipole correction) then relaxed it for up to 12 steps, towards 0.12 eV/Å. Atoms tagged 0 stayed where the potentials put them, and those tagged 2 moved as one body. The undoped stacks' and crystalline oxides' values were calculated beforehand in the DFT code, with the same PAW files. A threshold shift is the vacuum step of a blank, which is the same stack with a layer of HfO₂, less this stack's.", "check_against_measurements": "This method missed its check: for six elements, differences between mean shifts were 0.32 V off, where 0.25 was allowed and predicting no change gives 0.44. That supports a large change's direction, and not its size. The other quantities are unchecked. Measured with Sr alone, in other stacks: the most negative of five caps of unknown dose (Kirsch et al., Applied Physics Letters, 2008), whose shifts were 0.25 to 0.6 V in size (Sivasubramani et al., VLSI Symposium 2007). No measured shift was compared for Zr.", "limits": "There is no silicon channel, gate metal or fixed charge, and the layer was put at the interface by hand. The potentials have no explicit long-range electrostatics. PET-MAD's energies favour large dipoles more than r²SCAN's do, so it probably exaggerates differences between layers. The slab's free faces can set its gap. The melt's height is fixed by an assumed volume for each oxide, which the added thickness mostly repeats.", "note": "This is one small glass. Its step scatters from glass to glass by 0.6 to 1.2 V, depending on the layer, so only the mean of many is a prediction. A state's shares are as the DFT code divides it among the atoms, and another division would give other shares.", "zero_of_the_shifts": "The blank only adds HfO₂ to HfO₂, which should shift nothing, yet its vacuum step lies 0.26 ± 0.05 V from that of the stack with no layer, for an unknown cause. So the zero of these shifts is unsure by about that much, and those from the blank were mostly more negative than the measured ones.", "threshold_shift_of_all_cells_V": {"mean": -0.429, "standard_error": 0.064, "cells": 127, "mean_from_the_stack_with_no_layer": -0.161}, "r2SCAN": {"vacuum_step_hafnia_less_silica_eV": -0.117, "slab_gap_eV": 3.924, "highest_filled_state_shares": {"O": 0.95, "Si": 0.0, "Hf": 0.03, "Sr": 0.01, "Zr": 0.0}, "lowest_empty_state_shares": {"O": 0.55, "Si": 0.2, "Hf": 0.03, "Sr": 0.03, "Zr": 0.18}, "threshold_shift_V": -1.149, "largest_force_left_eV_per_angstrom": 0.093, "dopants": {"Sr": {"effective_coordination_number": 4.22, "oxygen_bond_angstrom": 2.57, "share_of_its_oxygens_on_Si": 0.75, "share_of_its_oxygens_on_Hf": 0.38}, "Zr": {"effective_coordination_number": 4.68, "oxygen_bond_angstrom": 2.057, "share_of_its_oxygens_on_Si": 0.63, "share_of_its_oxygens_on_Hf": 0.33}}, "Si_O_Si_bridges": 39, "oxygens_on_one_Si": 19, "O_O_bonds": 0}, "structure_from_the_learned_potentials": {"cell_angstrom": [10.5, 10.5, 29.0], "elements": "O O Si O O O O O O Si Si O Si Si Si O O O Si O O O Si O O O Si Si O O Si O O O Si O Si O O Si O O O O O Si O Si O Si Si O O Si Si Si O O O O O Si O O O O Si Si O O O O Hf O O Hf Hf O O Hf O O O Hf O O O O O O O O O Hf O O O Hf Hf O O Hf O Hf O O Hf O Hf O Hf O O O Hf O Hf Hf O O O O O Hf Hf O Hf Hf Hf Hf O O O O O O Hf O O O O Hf O O O Sr O O O O O Zr O O Zr O Sr O O Zr Zr O O Zr O Zr", "tags": "0111101110000010111110111110000101101110001000100110001101101110110101012112212111112221121122221122211112222121211112222211211211111122112222221111111111111111111111", "positions_angstrom": [[4.499, 5.243, 7.966], [2.096, 3.815, 11.795], [1.012, 2.938, 15.678], [8.079, 0.389, 13.214], [0.292, 10.398, 13.634], [5.368, 9.921, 7.796], [7.817, 6.946, 10.91], [7.702, 2.679, 10.696], [10.098, 6.016, 10.685], [0.792, 3.009, 8.617], [7.914, 2.068, 6.342], [8.447, 5.785, 8.476], [2.76, 0.124, 5.602], [0.438, 2.083, 5.832], [9.027, 6.652, 9.71], [2.792, 8.955, 5.188], [4.203, 2.831, 10.603], [9.434, 8.183, 9.21], [9.575, 7.317, 15.744], [7.265, 2.325, 17.542], [9.585, 9.444, 11.512], [0.823, 3.657, 5.447], [3.839, 8.104, 10.808], [5.958, 1.375, 9.742], [7.296, 9.34, 10.022], [5.852, 4.552, 10.174], [2.701, 2.557, 10.979], [3.788, 9.513, 7.99], [1.086, 4.467, 7.898], [6.609, 2.054, 5.337], [2.963, 7.455, 6.019], [5.985, 7.067, 9.141], [4.731, 3.863, 5.712], [2.464, 1.162, 11.783], [5.018, 5.746, 9.4], [4.02, 1.155, 5.183], [1.866, 4.387, 13.289], [1.063, 3.209, 14.08], [5.408, 8.153, 11.448], [8.201, 5.135, 7.019], [9.337, 1.757, 5.589], [6.716, 5.608, 6.45], [9.199, 0.526, 9.529], [8.079, 3.522, 7.046], [2.84, 0.066, 7.221], [6.01, 0.874, 8.212], [3.851, 6.48, 10.36], [5.057, 2.26, 5.87], [9.622, 5.495, 6.248], [9.093, 1.975, 10.288], [5.858, 2.824, 10.623], [3.342, 8.028, 7.496], [1.396, 0.926, 5.142], [5.08, 5.308, 6.437], [9.541, 0.156, 12.613], [7.27, 1.447, 16.124], [7.493, 1.018, 7.533], [1.934, 2.471, 9.572], [5.257, 6.626, 14.873], [1.676, 6.366, 6.036], [3.306, 4.782, 13.913], [6.604, 7.929, 10.37], [9.921, 3.064, 9.468], [4.261, 6.503, 5.639], [3.657, 9.217, 9.622], [5.207, 3.92, 16.232], [0.707, 5.04, 6.386], [8.924, 9.51, 10.013], [0.707, 1.94, 7.414], [2.158, 3.837, 16.372], [5.08, 1.998, 7.483], [5.962, 2.892, 12.306], [9.094, 4.75, 22.319], [3.932, 5.03, 18.164], [8.755, 8.61, 16.403], [3.842, 2.163, 23.425], [7.342, 2.164, 23.427], [1.855, 2.262, 19.541], [5.591, 6.112, 23.8], [2.05, 7.973, 17.484], [2.103, 7.363, 19.534], [5.577, 7.523, 20.214], [7.198, 7.68, 18.257], [8.921, 8.838, 18.566], [0.338, 8.886, 22.043], [9.095, 3.308, 23.849], [3.842, 8.886, 22.04], [3.745, 2.301, 17.91], [8.4, 4.472, 12.936], [3.846, 6.164, 21.841], [7.254, 4.91, 18.143], [9.016, 7.511, 20.076], [7.336, 8.884, 22.042], [9.087, 9.998, 22.326], [7.34, 6.166, 21.841], [9.088, 0.864, 23.799], [2.23, 4.964, 20.211], [0.272, 6.351, 19.746], [5.59, 10.002, 22.329], [7.346, 3.635, 22.033], [2.091, 3.305, 23.843], [0.348, 0.923, 19.728], [4.265, 10.366, 18.09], [5.611, 3.699, 18.158], [5.683, 2.228, 19.652], [0.342, 6.166, 21.84], [5.595, 4.752, 22.318], [5.591, 0.867, 23.806], [0.339, 7.409, 23.429], [7.299, 10.21, 18.376], [3.84, 7.41, 23.429], [10.459, 10.323, 18.017], [9.086, 8.554, 23.854], [5.59, 4.962, 20.127], [3.974, 5.417, 15.767], [5.464, 10.254, 20.278], [7.301, 6.25, 19.752], [0.34, 2.162, 23.423], [2.09, 6.11, 23.796], [3.844, 3.634, 22.031], [2.09, 0.863, 23.796], [0.338, 0.915, 21.84], [4.127, 7.743, 18.074], [7.493, 1.253, 19.606], [7.337, 7.41, 23.43], [9.038, 5.015, 20.07], [2.258, 3.866, 18.441], [2.09, 9.997, 22.324], [5.63, 8.914, 18.767], [3.904, 6.402, 19.74], [2.121, 10.346, 20.176], [7.299, 2.545, 14.907], [2.303, 9.739, 16.574], [9.098, 10.269, 20.215], [3.848, 0.915, 21.842], [2.09, 8.553, 23.852], [3.83, 1.047, 19.682], [9.263, 2.262, 19.276], [7.338, 0.916, 21.843], [0.342, 3.635, 22.029], [5.587, 8.556, 23.858], [2.094, 4.749, 22.318], [9.091, 6.112, 23.798], [5.593, 3.31, 23.844], [9.338, 5.883, 16.441], [6.698, 8.742, 14.985], [8.952, 7.266, 14.172], [2.873, 8.532, 12.013], [0.1, 7.65, 18.162], [5.904, 0.52, 15.966], [0.844, 5.639, 13.253], [0.009, 10.23, 16.021], [3.624, 0.124, 14.353], [1.453, 1.375, 15.885], [9.542, 6.015, 12.669], [9.714, 1.643, 11.816], [5.432, 5.328, 12.82], [0.455, 4.807, 18.371], [2.436, 6.503, 16.359], [2.342, 10.203, 13.032], [3.653, 0.722, 16.366], [8.69, 0.633, 15.924], [0.495, 8.196, 15.631], [9.13, 4.162, 17.768], [10.058, 3.109, 16.344], [7.775, 2.54, 13.048]]}, "structure_after_r2SCAN": {"cell_angstrom": [10.5, 10.5, 29.0], "elements": "O O Si O O O O O O Si Si O Si Si Si O O O Si O O O Si O O O Si Si O O Si O O O Si O Si O O Si O O O O O Si O Si O Si Si O O Si Si Si O O O O O Si O O O O Si Si O O O O Hf O O Hf Hf O O Hf O O O Hf O O O O O O O O O Hf O O O Hf Hf O O Hf O Hf O O Hf O Hf O Hf O O O Hf O Hf Hf O O O O O Hf Hf O Hf Hf Hf Hf O O O O O O Hf O O O O Hf O O O Sr O O O O O Zr O O Zr O Sr O O Zr Zr O O Zr O Zr", "tags": "0111101110000010111110111110000101101110001000100110001101101110110101012112212111112221121122221122211112222121211112222211211211111122112222221111111111111111111111", "positions_angstrom": [[4.499, 5.243, 7.966], [2.087, 3.811, 11.739], [1.03, 2.849, 15.596], [8.08, 0.332, 13.132], [0.288, 10.373, 13.57], [5.368, 9.921, 7.796], [7.84, 6.982, 10.87], [7.695, 2.649, 10.62], [10.118, 6.006, 10.654], [0.792, 3.009, 8.617], [7.914, 2.068, 6.342], [8.447, 5.785, 8.476], [2.76, 0.124, 5.602], [0.438, 2.083, 5.832], [9.052, 6.662, 9.692], [2.792, 8.955, 5.188], [4.203, 2.84, 10.576], [9.469, 8.175, 9.147], [9.589, 7.237, 15.664], [7.289, 2.25, 17.456], [9.602, 9.428, 11.434], [0.823, 3.657, 5.447], [3.858, 8.116, 10.798], [5.931, 1.346, 9.74], [7.32, 9.34, 9.926], [5.868, 4.545, 10.157], [2.702, 2.541, 10.954], [3.788, 9.513, 7.99], [1.086, 4.467, 7.898], [6.609, 2.054, 5.337], [2.963, 7.455, 6.019], [5.992, 7.061, 9.115], [4.731, 3.863, 5.712], [2.467, 1.148, 11.755], [5.026, 5.745, 9.404], [4.02, 1.155, 5.183], [1.873, 4.355, 13.246], [1.063, 3.16, 14.003], [5.435, 8.2, 11.398], [8.201, 5.135, 7.019], [9.337, 1.757, 5.589], [6.716, 5.608, 6.45], [9.232, 0.524, 9.462], [8.079, 3.522, 7.046], [2.84, 0.066, 7.221], [6.01, 0.874, 8.212], [3.868, 6.495, 10.349], [5.057, 2.26, 5.87], [9.622, 5.495, 6.248], [9.096, 1.96, 10.243], [5.855, 2.812, 10.599], [3.342, 8.028, 7.496], [1.396, 0.926, 5.142], [5.08, 5.308, 6.437], [9.55, 0.123, 12.546], [7.285, 1.369, 16.049], [7.493, 1.018, 7.533], [1.939, 2.447, 9.543], [5.244, 6.59, 14.836], [1.676, 6.366, 6.036], [3.317, 4.736, 13.868], [6.619, 7.943, 10.32], [9.918, 3.074, 9.449], [4.261, 6.503, 5.639], [3.648, 9.229, 9.612], [5.219, 3.863, 16.132], [0.707, 5.04, 6.386], [8.951, 9.504, 9.937], [0.707, 1.94, 7.414], [2.177, 3.746, 16.283], [5.08, 1.998, 7.483], [5.971, 2.836, 12.269], [9.11, 4.664, 22.209], [3.946, 4.949, 18.05], [8.779, 8.534, 16.324], [3.859, 2.077, 23.315], [7.359, 2.078, 23.317], [1.861, 2.174, 19.423], [5.608, 6.026, 23.69], [2.078, 7.927, 17.397], [2.122, 7.285, 19.444], [5.594, 7.436, 20.111], [7.212, 7.599, 18.157], [8.942, 8.751, 18.475], [0.355, 8.8, 21.933], [9.112, 3.222, 23.739], [3.858, 8.8, 21.93], [3.775, 2.224, 17.823], [8.368, 4.433, 12.856], [3.863, 6.078, 21.731], [7.278, 4.82, 18.042], [9.03, 7.419, 19.974], [7.353, 8.798, 21.932], [9.103, 9.912, 22.216], [7.357, 6.08, 21.731], [9.104, 0.778, 23.689], [2.264, 4.875, 20.1], [0.291, 6.276, 19.636], [5.606, 9.916, 22.22], [7.363, 3.55, 21.923], [2.108, 3.219, 23.733], [0.373, 0.832, 19.626], [4.266, 10.27, 17.998], [5.628, 3.615, 18.063], [5.702, 2.14, 19.551], [0.359, 6.08, 21.73], [5.611, 4.666, 22.208], [5.608, 0.781, 23.696], [0.356, 7.323, 23.32], [7.314, 10.131, 18.274], [3.857, 7.324, 23.319], [10.517, 10.238, 17.902], [9.103, 8.468, 23.744], [5.6, 4.874, 20.005], [3.973, 5.372, 15.746], [5.489, 10.174, 20.167], [7.315, 6.164, 19.642], [0.357, 2.076, 23.313], [2.107, 6.024, 23.686], [3.861, 3.548, 21.921], [2.107, 0.777, 23.686], [0.355, 0.829, 21.73], [4.145, 7.647, 17.965], [7.5, 1.154, 19.519], [7.354, 7.324, 23.32], [9.053, 4.919, 19.949], [2.267, 3.789, 18.347], [2.107, 9.911, 22.214], [5.642, 8.828, 18.676], [3.916, 6.32, 19.64], [2.138, 10.256, 20.059], [7.316, 2.481, 14.84], [2.379, 9.633, 16.371], [9.123, 10.182, 20.097], [3.865, 0.829, 21.732], [2.107, 8.467, 23.742], [3.844, 0.959, 19.581], [9.277, 2.175, 19.168], [7.354, 0.83, 21.733], [0.359, 3.549, 21.919], [5.604, 8.471, 23.748], [2.111, 4.663, 22.208], [9.107, 6.026, 23.688], [5.61, 3.224, 23.734], [9.356, 5.806, 16.343], [6.708, 8.674, 14.957], [8.92, 7.221, 14.095], [2.89, 8.529, 12.004], [0.122, 7.58, 18.067], [5.913, 0.465, 15.904], [0.851, 5.61, 13.233], [0.01, 10.145, 15.909], [3.728, 0.158, 14.244], [1.481, 1.285, 15.76], [9.55, 5.959, 12.636], [9.713, 1.622, 11.763], [5.523, 5.241, 12.878], [0.468, 4.72, 18.28], [2.388, 6.411, 16.324], [2.371, 10.199, 13.034], [3.693, 0.666, 16.275], [8.681, 0.539, 15.834], [0.497, 8.129, 15.513], [9.142, 4.03, 17.737], [10.085, 3.001, 16.279], [7.786, 2.48, 12.995]]}, "run_times": ["melt and quench of 2 cells with the learned potential PET-MAD, 64 runs (166 atoms): 2,000 to 5,212 s each on 4 vCPUs (AMD EPYC, Intel Xeon).", "r²SCAN relaxation, 128 runs (166 atoms): 101 to 847 s each on 16 vCPUs (AMD EPYC, Intel Xeon).", "HSE06 single point, 4 runs (166 atoms): 490 to 643 s each on 16 vCPUs (AMD EPYC)."]}